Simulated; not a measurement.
{"formula": "LaSeF", "space_group": "P6_3/mmc", "property": "band gap under pressure", "method": {"name": "r²SCAN, from cells of slightly less and more volume with the shape and atoms relaxed, at 0 K", "program": "dft", "known_error": "In our tests of r²SCAN on nine mostly stiff crystals without moments, the gap's dE/d ln V was on average 1.0 eV from the measured one and its dE/dP 7 meV per GPa, though a soft crystal's error per GPa can be many times that."}, "notes": ["The remaining notes are on the crystal's structure and ground state.", "The gap in r²SCAN is typically 20 to 30% too narrow, by our tests."], "caution": "Some of these results are doubtful; see the notes after them.", "structure": {"cell": {"a": 4.223, "c": 8.247}, "sites": [["La", "2c", "1/3", "2/3", 0.25], ["Se", "2a", 0, 0, 0], ["F", "2d", "1/3", "2/3", 0.75]], "relaxed_in": "r²SCAN", "starting_structure": "a calculated one from the Materials Project"}, "values": {"gap_slope_with_pressure_meV_per_GPa": null, "gap_slope_with_log_volume_eV": null, "least_direct_gap_slope_with_log_volume_eV": null, "hydrostatic_bulk_modulus_GPa": 82.8}, "ground_state": {"method": "r²SCAN", "program": "dft", "energy_above_hull_meV_per_atom": 0, "band_gap_eV": 2.14, "magnetic_order": "none"}, "notes_on_the_results": {"notes": ["With 2% less and more volume (steps of 0.02 in ln V), and the shape and atoms relaxed, the pressure changes by +1.73 and −1.59 GPa, which is a bulk modulus of 82.8 GPa. Each 1% of volume changes a by 0.25% and c by 0.50%.", "The r²SCAN gap changes by −47 meV when squeezed and by +9 meV when stretched. Those make no single slope. The squeezed side alone gives a dE/d ln V of 2.34 eV and the stretched side 0.44, and neither counts as a result.", "The least direct gap changes by −47 meV when squeezed and by +9 meV when stretched. Those make no single slope. The squeezed side alone gives a dE/d ln V of 2.34 eV and the stretched side 0.44, and neither counts as a result.", "The remaining notes are on the crystal's structure and ground state.", "Only estimates put some other structures of this formula higher, so one may still be lower. They rest partly on a stored DFT result in the DFT code's r²SCAN+D4, shifted by a fit to the scale of the DFT code's r²SCAN, and partly on structures that a learned potential relaxed, and DFT didn't."]}, "run_times": {"this_property": ["r²SCAN relaxation in a fixed cell, 5 runs (6 atoms, 405 k-points, 1 step): 7 to 9 s each on 4 vCPUs (AMD EPYC), summing to 39 s.", "r²SCAN single point with band energies, 3 runs (6 atoms, bands at 39 k-points): from 6 s to 7 s (both of those: 108 k-points) on 4 vCPUs (AMD EPYC), summing to 19 s.", "Together these used 3.9 vCPU-minutes."]}}